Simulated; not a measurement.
{"formula": "Ba2BiSnS5", "space_group": "Cmc2_1", "property": "Bader charges", "method": {"name": "r²SCAN+rVV10, with Bader's analysis of the density", "program": "our DFT code", "known_error": "In our tests on over 100 crystals, our DFT code's and VASP's mean charges of an element differed by 0.01 e in the median, and by about 0.3 e at most, in perchlorates, where our DFT code's match a calculation with all the electrons."}, "notes": ["Sites are numbered by element in the order of the structure's list, and are given only where an element's atoms differ by 0.05 e or more.", "A Bader charge is not an oxidation state: in a salt it's usually smaller, and in an alloy it also counts how the atoms share the space.", "Our own script averages the atoms' charges, and gives any maximum of the density on a bond between two like atoms of a non-metal or metalloid to those atoms.", "Electrons between the atoms, as in an electride, count as an atom's unless the density has a maximum there.", "The values leave out spin–orbit coupling."], "values": {"mean_charges_e": {"Ba": 1.51, "Bi": 1.26, "Sn": 1.27, "S": -1.11}, "charges_of_unlike_sites_e": {"S1": -0.98, "S2": -1.13, "S3": -1.09, "S4": -1.17, "S5": -1.17}, "mean_basin_volumes_Å3": {"Ba": 26.6, "Bi": 23.5, "Sn": 19.8, "S": 30.4}}, "structure": {"cell": {"a": 4.499, "b": 17.994, "c": 12.276}, "sites": [["Ba", "4a", 0, 0.1137, 0], ["Ba", "4a", 0, 0.1269, 0.3762], ["Bi", "4a", 0, 0.217, 0.6641], ["Sn", "4a", 0, 0.4459, 0.2359], ["S", "4a", 0, 0.04, 0.6521], ["S", "4a", 0, 0.2877, 0.0231], ["S", "4a", 0, 0.3154, 0.3194], ["S", "4a", 0, 0.359, 0.6855], ["S", "4a", 0, 0.4969, 0.9159]], "relaxed_in": "r²SCAN+rVV10", "starting_structure": "a calculated one from the Alexandria database"}, "ground_state": {"method": "r²SCAN+rVV10", "program": "our DFT code", "energy_above_hull_meV_per_atom": 32, "magnetic_order": "none"}, "run_times": {"this_property": ["Our DFT code, r²SCAN+rVV10 single point with Bader charges (18 atoms, 180 k-points): 32 s on 16 vCPUs (AMD EPYC)."]}}